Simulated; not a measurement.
{"formula": "Mn4Co2GeSi", "space_group": "P-4m2", "property": "optical response and colour of a metal", "method": {"name": "r²SCAN", "program": "dft", "known_error": "In our tests on 21 metals, its reflectance near 633 nm missed the measured one by 4 percentage points in the median, but by 19 to 28 in copper, TiN and AuAl₂, and in an earlier test by 38 in VN."}, "notes": ["The spectrum is that of independent particles, without local fields or spin–orbit coupling. The free electrons' damping isn't calculated, but taken as 0.1 eV. The transitions between bands are smeared by 0.1 eV, and their lifetimes, which would smooth peaks and dips, are left out.", "A reflectance is a flat surface's at normal incidence, and the colour is that of its mirror reflection in daylight. They and ε are means over polarisations. The film is free-standing and has that mean ε, and the sunlight is AM1.5G. The sphere is far smaller than the wavelength, and a value for a range is a mean over photon energy. The dip is the lowest clear local minimum from 390 to 750 nm, and its place is only rough.", "These are the figures of the magnetic order that is given, and can change much with that order. The plasma energy and colour can be far off if the moments are false.", "The lowest plasmon is taken as the first energy at which ε₁ rises through zero with an ε₂ under 2, or under 5 if that zero is sharp. The strongest peak of energy loss can lie far higher. Over 8 eV ε₁ often grazes zero, so the plasmon can be many eV wide, and another zero could have counted. Its energy hasn't been tested against measurement.", "The remaining notes are on the crystal's structure and ground state.", "r²SCAN puts the magnetic metals Cr, Fe and Co too low in energy beside many of their compounds, so one that has been made can seem unstable, most of all where that element is among its competing phases.", "r²SCAN can give a metal moments that are too large, or that the real one lacks, and can choose the wrong order.", "r²SCAN's large moments on Mn made several metals' volumes over 5% too large in our tests."], "caution": "The crystal's structure or ground state is in some doubt; see the notes after the results.", "values": {"unscreened_plasma_energy_of_free_electrons_eV": 2.27, "polarisation_of_plasmon_and_onset": "none, as they are those of the mean ε", "lowest_plasmon_eV": 18.62, "interband_onset_eV": null, "reflectance_percent": {"450 nm": 52, "550 nm": 55, "633 nm": 56, "650 nm": 57}, "permittivity_at_633_nm": {"ε1": 6.9, "ε2": 29}, "dip_in_reflectance": {"wavelength_nm": 470, "reflectance_percent": 51}, "interband_ε2": {"0.5 eV": 18, "0.75 eV": 42, "1 eV": 33, "1.25 eV": 32, "1.5 eV": 28, "2 eV": 28, "3 eV": 21, "5 eV": 8.9}, "colour_CIELAB": {"L*": 79, "a*": 1, "b*": 2, "C*": 2}, "sunlight_absorbed_by_an_opaque_piece_percent": 44, "daylight_through_a_10_nm_film_percent": 17, "width_of_hyperbolic_range_eV": 0.0, "absorption_of_a_small_sphere_in_water_um2_per_um3": {"400 to 700 nm": 10, "700 to 1350 nm": 3.2}, "mean_interband_ε2_from_800_to_2500_nm": 32}, "structure": {"cell": {"a": 3.757, "c": 6.814}, "sites": [["Mn", "1a", 0, 0, 0], ["Mn", "1c", 0.5, 0.5, 0.5], ["Mn", "2g", 0, 0.5, 0.2553], ["Co", "2g", 0, 0.5, 0.7429], ["Ge", "1b", 0.5, 0.5, 0], ["Si", "1d", 0, 0, 0.5]], "relaxed_in": "r²SCAN", "starting_structure": "a calculated one from the Open Quantum Materials Database"}, "ground_state": {"method": "r²SCAN", "program": "dft", "energy_above_hull_meV_per_atom": 106, "magnetic_order": "ferrimagnetic"}, "notes_on_the_results": {"notes": ["The free electrons' plasma energy is 2.27 eV (2.2 across c and 2.3 along c). The mean ε₁ first rises through zero at 0.30 eV, but with an ε₂ of 31 that is too damped to count as a plasmon. The lowest zero that is sharp, or has little loss, is the plasmon at 18.62 eV.", "Up to 8 eV, the mean ε₂ of the transitions between bands has a local peak of 42 at 0.8 eV. It is already over 1 at 0.3 eV, the lowest energy that is looked at, so no onset is given. A clear window, in which it stays under 1 just above the plasmon, is looked for only where the plasmon lies under 5 eV.", "The absorption of a small sphere of it in water has no strong, clear peak between 0.5 and 5 eV, but rises to 59 μm² per μm³ by 5 eV. The sphere's plasmon needs ε₁ near −3.5 and a small ε₂.", "From 2.98 eV to 3.33 eV, ε₁ is negative for one polarisation and positive for another, and that is the widest of several such stretches. But to count as hyperbolic it has to be larger in size than ε₂ in both, and no such range is 0.05 eV wide. Within that stretch it comes nearest at 3.05 eV, where ε is 2.0 + 20i across c and −2.8 + 24i along c.", "The remaining notes are on the crystal's structure and ground state.", "The crystal's relaxation moved far from the starting structure."]}, "run_times": {"this_property": ["r²SCAN single point with independent-particle optics (8 atoms, 968 k-points, 484-point k-mesh for the optics, 121 bands, k·p interpolation between the k-points, spin-polarised): 3.3 min on 4 vCPUs (AMD EPYC)."]}}